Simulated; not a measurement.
{"series": "In in conducting nitrides, on a non-metal's site", "what_changes": "the host", "about": "These values are gathered from the members' own records, and the series may have further members that aren't given here. A pair of members is compared in the methods that have both. The methods disagree on it if two put it in opposite orders, each by more than any stated margin, and it's otherwise too close to tell if one is within that margin. Signs are counted likewise. A percentage is null where the mean size is within the margin. Agreement between methods doesn't show that they're right.", "quantities": [{"quantity": "the solution energy from the guest's element, with the replaced atom going to its own pure element, in eV", "methods_and_checks": ["Calculated in the DFT code at 0 K, at r²SCAN's structures, which began from a learned potential's search. The other methods are single points. These solution energies haven't been checked against measurements."], "members": [{"member": "TiN (N site)", "r²SCAN": 11.7, "PBEsol": 11.1, "RPBE": 10.44, "optB86b-vdW": 11.1}, {"member": "Ti₂AlN (N site)", "r²SCAN": 10.86, "PBEsol": 10.61, "RPBE": 9.83, "optB86b-vdW": 10.5}, {"member": "Ti₂N (N site)", "r²SCAN": 10.24, "PBEsol": 10.35, "RPBE": 9.39, "optB86b-vdW": 10.24}, {"member": "ordered TiAlN₂ (N site)", "r²SCAN": 14.35, "PBEsol": 13.37, "RPBE": 12.7, "optB86b-vdW": 13.49}, {"member": "ordered Ti₂CN (C site)", "r²SCAN": 8.88, "PBEsol": 8.13, "RPBE": 8.32, "optB86b-vdW": 8.24}, {"member": "ordered Ti₂CN (N site)", "r²SCAN": 10.17, "PBEsol": 9.68, "RPBE": 9.07, "optB86b-vdW": 9.72}, {"member": "V₂N (N site)", "r²SCAN": 9.52, "PBEsol": 9.73, "RPBE": 8.83, "optB86b-vdW": 9.47}, {"member": "hexagonal VN (N site)", "note": "Its own record lists a doubt.", "r²SCAN": 13.54, "PBEsol": 13.47, "RPBE": 12.45, "optB86b-vdW": 13.26}, {"member": "ZrN (N site)", "r²SCAN": 10.45, "PBEsol": 10.27, "RPBE": 9.61, "optB86b-vdW": 10.28}, {"member": "Nb₂N (N site)", "r²SCAN": 9.32, "PBEsol": 9.71, "RPBE": 8.79, "optB86b-vdW": 9.53}, {"member": "Nb₄N₃ (N site)", "r²SCAN": 9.98, "PBEsol": 10.12, "RPBE": 9.29, "optB86b-vdW": 9.95}, {"member": "hexagonal NbN (N site)", "r²SCAN": 12.65, "PBEsol": 12.28, "RPBE": 11.57, "optB86b-vdW": 12.26}, {"member": "orthorhombic MoN (N site)", "note": "Its own record lists a doubt.", "r²SCAN": 9.59, "PBEsol": 9.17, "RPBE": 8.52, "optB86b-vdW": 9.14}, {"member": "tetragonal Mo₂N (N site)", "note": "Its own record lists a doubt.", "r²SCAN": 8.58, "PBEsol": 8.94, "RPBE": 7.95, "optB86b-vdW": 8.73}, {"member": "HfN (N site)", "r²SCAN": 11.23, "PBEsol": 11.04, "RPBE": 10.24, "optB86b-vdW": 11.01}, {"member": "Ta₂N (N site)", "r²SCAN": 10.44, "PBEsol": 10.63, "RPBE": 9.75, "optB86b-vdW": 10.45}, {"member": "Ta₄N₅ (N site)", "r²SCAN": 6.21, "PBEsol": 6.09, "RPBE": 5.83, "optB86b-vdW": 6.18}, {"member": "Ta₅N₆ (N site)", "note": "Its own record lists a doubt.", "r²SCAN": 5.77, "PBEsol": 6.01, "RPBE": 5.58, "optB86b-vdW": 5.98}, {"member": "ordered Ta₄N₃ (N site)", "note": "Its own record lists a doubt.", "r²SCAN": 10.47, "PBEsol": 10.69, "RPBE": 9.73, "optB86b-vdW": 10.45}, {"member": "ordered TiTaN₂ (N site)", "r²SCAN": 10.77, "PBEsol": 10.97, "RPBE": 9.99, "optB86b-vdW": 10.8}, {"member": "ε-TaN (N site)", "note": "Its own record lists a doubt.", "r²SCAN": 12.14, "PBEsol": 11.71, "RPBE": 11.04, "optB86b-vdW": 11.69}, {"member": "θ-TaN (N site)", "note": "Its own record lists a doubt.", "r²SCAN": 13.85, "PBEsol": 13.44, "RPBE": 12.62, "optB86b-vdW": 13.38}, {"member": "NbO-type WN (N site)", "r²SCAN": 5.57, "PBEsol": 5.6, "RPBE": 5.25, "optB86b-vdW": 5.7}, {"member": "tetragonal W₂N (N site)", "note": "Its own record lists a doubt.", "r²SCAN": 9.96, "PBEsol": 9.84, "RPBE": 8.97, "optB86b-vdW": 9.73}], "agreement": {"margin": 0.05, "all methods": {"on_each_member's_sign": {"agree": 24, "disagree": 0}, "on_each_pair's_order": {"agree": 257, "disagree": 11, "too_close_to_tell": 8}}, "PBEsol against r²SCAN": {"on_each_member's_sign": {"agree": 24, "disagree": 0}, "on_each_pair's_order": {"agree": 257, "disagree": 10, "too_close_to_tell": 9}, "mean_difference": -0.137, "mean_absolute_difference_as_percent_of_the_mean_size": 3.0, "mean_absolute_difference_in_changes_between_members_as_percent_of_their_mean_size": 16.5}, "RPBE against r²SCAN": {"on_each_member's_sign": {"agree": 24, "disagree": 0}, "on_each_pair's_order": {"agree": 267, "disagree": 4, "too_close_to_tell": 5}, "mean_difference": -0.853, "mean_absolute_difference_as_percent_of_the_mean_size": 8.3, "mean_absolute_difference_in_changes_between_members_as_percent_of_their_mean_size": 15.0}, "optB86b-vdW against r²SCAN": {"on_each_member's_sign": {"agree": 24, "disagree": 0}, "on_each_pair's_order": {"agree": 262, "disagree": 6, "too_close_to_tell": 8}, "mean_difference": -0.207, "mean_absolute_difference_as_percent_of_the_mean_size": 2.6, "mean_absolute_difference_in_changes_between_members_as_percent_of_their_mean_size": 13.2}}}, {"quantity": "the migration barrier of the guest and a vacancy as a pair, along the easiest direction, in eV", "methods_and_checks": ["Calculated in the DFT code at 0 K, at r²SCAN's structures, which began from a learned potential's search. The other methods are single points. In compounds, activation energies were on average 51% off the measured ones, and 9 of 10 were too high. That misses our mark for the values."], "members": [{"member": "TiN (N site)", "note": "A host atom's hop limits the path, and atoms can take wrong sites well under its top. Cycles with two host atoms on wrong sites weren't tried, so the barrier is an upper bound. Its own record lists a doubt.", "r²SCAN": 3.26, "PBEsol": 3.17, "RPBE": 2.85, "optB86b-vdW": 3.2}, {"member": "ordered TiAlN₂ (N site)", "note": "A host atom's hop limits the path, and atoms can take wrong sites well under its top. Cycles with two host atoms on wrong sites weren't tried, so the barrier is an upper bound. Its own record lists a doubt.", "r²SCAN": 3.62, "PBEsol": 3.36, "RPBE": 3.16, "optB86b-vdW": 3.42}, {"member": "hexagonal VN (N site)", "note": "A host atom's hop limits the path, and atoms can take wrong sites well under its top. Cycles with two host atoms on wrong sites weren't tried, so the barrier is an upper bound. Its own record lists a doubt.", "r²SCAN": 3.91, "PBEsol": 3.66, "RPBE": 3.4, "optB86b-vdW": 3.6}, {"member": "ZrN (N site)", "r²SCAN": 3.18, "PBEsol": 3.17, "RPBE": 2.91, "optB86b-vdW": 3.19}, {"member": "hexagonal NbN (N site)", "r²SCAN": 3.4, "PBEsol": 3.09, "RPBE": 2.99, "optB86b-vdW": 3.11}, {"member": "HfN (N site)", "r²SCAN": 3.12, "PBEsol": 3.31, "RPBE": 2.83, "optB86b-vdW": 3.23}, {"member": "ordered TiTaN₂ (N site)", "r²SCAN": 2.29, "PBEsol": 2.34, "RPBE": 2.09, "optB86b-vdW": 2.32}, {"member": "θ-TaN (N site)", "note": "Its own record lists a doubt.", "r²SCAN": 4.26, "PBEsol": 3.86, "RPBE": 3.8, "optB86b-vdW": 3.89}], "agreement": {"margin": 0.05, "all methods": {"on_each_member's_sign": {"agree": 8, "disagree": 0}, "on_each_pair's_order": {"agree": 21, "disagree": 6, "too_close_to_tell": 1}}, "PBEsol against r²SCAN": {"on_each_member's_sign": {"agree": 8, "disagree": 0}, "on_each_pair's_order": {"agree": 21, "disagree": 5, "too_close_to_tell": 2}, "mean_difference": -0.135, "mean_absolute_difference_as_percent_of_the_mean_size": 5.8, "mean_absolute_difference_in_changes_between_members_as_percent_of_their_mean_size": 35.6}, "RPBE against r²SCAN": {"on_each_member's_sign": {"agree": 8, "disagree": 0}, "on_each_pair's_order": {"agree": 26, "disagree": 1, "too_close_to_tell": 1}, "mean_difference": -0.376, "mean_absolute_difference_as_percent_of_the_mean_size": 11.1, "mean_absolute_difference_in_changes_between_members_as_percent_of_their_mean_size": 18.9}, "optB86b-vdW against r²SCAN": {"on_each_member's_sign": {"agree": 8, "disagree": 0}, "on_each_pair's_order": {"agree": 22, "disagree": 3, "too_close_to_tell": 3}, "mean_difference": -0.135, "mean_absolute_difference_as_percent_of_the_mean_size": 5.1, "mean_absolute_difference_in_changes_between_members_as_percent_of_their_mean_size": 31.8}}}, {"quantity": "the activation energy at a fixed concentration of vacancies, in eV", "methods_and_checks": ["Calculated in the DFT code at 0 K, at r²SCAN's structures, which began from a learned potential's search. The other methods are single points. In compounds, activation energies were on average 51% off the measured ones, and 9 of 10 were too high. That misses our mark for the values."], "members": [{"member": "TiN (N site)", "note": "A host atom's hop limits the path, and atoms can take wrong sites well under its top. Cycles with two host atoms on wrong sites weren't tried, so the barrier is an upper bound. Its own record lists a doubt.", "r²SCAN": 3.01, "PBEsol": 3.01, "RPBE": 2.64, "optB86b-vdW": 3.04}, {"member": "ordered TiAlN₂ (N site)", "note": "A host atom's hop limits the path, and atoms can take wrong sites well under its top. Cycles with two host atoms on wrong sites weren't tried, so the barrier is an upper bound. Its own record lists a doubt.", "r²SCAN": 1.78, "PBEsol": 2.06, "RPBE": 1.62, "optB86b-vdW": 1.95}, {"member": "hexagonal VN (N site)", "note": "A host atom's hop limits the path, and atoms can take wrong sites well under its top. Cycles with two host atoms on wrong sites weren't tried, so the barrier is an upper bound. Its own record lists a doubt.", "PBEsol": 2.44, "RPBE": 2.25, "optB86b-vdW": 2.38}, {"member": "ZrN (N site)", "r²SCAN": 2.96, "PBEsol": 2.99, "RPBE": 2.71, "optB86b-vdW": 3.0}, {"member": "hexagonal NbN (N site)", "r²SCAN": 2.69, "PBEsol": 2.41, "RPBE": 2.33, "optB86b-vdW": 2.44}, {"member": "HfN (N site)", "r²SCAN": 2.8, "PBEsol": 3.0, "RPBE": 2.54, "optB86b-vdW": 2.9}, {"member": "ordered TiTaN₂ (N site)", "r²SCAN": 1.74, "PBEsol": 1.28, "RPBE": 1.35, "optB86b-vdW": 1.44}, {"member": "θ-TaN (N site)", "note": "Its own record lists a doubt.", "r²SCAN": 3.26, "PBEsol": 2.96, "RPBE": 2.9, "optB86b-vdW": 2.98}]}, {"quantity": "the binding energy of the lowest pair of the guest and a vacancy, positive where they attract, in eV", "methods_and_checks": ["Calculated in the DFT code at 0 K, at r²SCAN's structures, which began from a learned potential's search. The other methods are single points. In compounds, activation energies were on average 51% off the measured ones, and 9 of 10 were too high. That misses our mark for the values."], "members": [{"member": "TiN (N site)", "note": "A host atom's hop limits the path, and atoms can take wrong sites well under its top. Cycles with two host atoms on wrong sites weren't tried, so the barrier is an upper bound. Its own record lists a doubt.", "r²SCAN": 0.26, "PBEsol": 0.15, "RPBE": 0.21, "optB86b-vdW": 0.17}, {"member": "ordered TiAlN₂ (N site)", "note": "A host atom's hop limits the path, and atoms can take wrong sites well under its top. Cycles with two host atoms on wrong sites weren't tried, so the barrier is an upper bound. Its own record lists a doubt.", "r²SCAN": 1.85, "PBEsol": 1.31, "RPBE": 1.54, "optB86b-vdW": 1.47}, {"member": "hexagonal VN (N site)", "note": "A host atom's hop limits the path, and atoms can take wrong sites well under its top. Cycles with two host atoms on wrong sites weren't tried, so the barrier is an upper bound. Its own record lists a doubt.", "PBEsol": 1.22, "RPBE": 1.16, "optB86b-vdW": 1.22}, {"member": "ZrN (N site)", "r²SCAN": 0.22, "PBEsol": 0.19, "RPBE": 0.2, "optB86b-vdW": 0.18}, {"member": "hexagonal NbN (N site)", "r²SCAN": 0.71, "PBEsol": 0.67, "RPBE": 0.65, "optB86b-vdW": 0.67}, {"member": "HfN (N site)", "r²SCAN": 0.32, "PBEsol": 0.31, "RPBE": 0.29, "optB86b-vdW": 0.32}, {"member": "ordered TiTaN₂ (N site)", "r²SCAN": 0.55, "PBEsol": 1.06, "RPBE": 0.74, "optB86b-vdW": 0.88}, {"member": "θ-TaN (N site)", "note": "Its own record lists a doubt.", "r²SCAN": 1.01, "PBEsol": 0.9, "RPBE": 0.9, "optB86b-vdW": 0.9}]}]}